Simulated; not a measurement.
{"series": "Interstitials at the 30° Shockley partial (Ga core) in GaAs", "what_changes": "the defect", "about": "These values are gathered from the members' own records, and the series may have further members that aren't given here. A pair of members is compared in the methods that have both. The methods disagree on it if two put it in opposite orders, each by more than any stated margin, and it's otherwise too close to tell if one is within that margin. Signs are counted likewise. A percentage is null where the mean size is within the margin. Agreement between methods doesn't show that they're right.", "quantities": [{"quantity": "the binding energy at the best place found, with the Fermi level at mid-gap unless a note says otherwise, in eV (positive for attraction)", "methods_and_checks": ["Plane-wave PAW DFT, on periodic arrays of dislocations 1 to 4 nm apart. r²SCAN relaxed the structures, and the other methods are single points. This kind of calculation missed its small check against measurements. In Si, r²SCAN binds neutral O 44% and neutral B 90% more strongly than measured, and neutral Au 53% more weakly, though measurements average over sites. A weaker check of sites, mostly against images of nitride alloys, passed with 9 of 10: in eight cases in GaN, AlN and diamond (four from one experiment) r²SCAN puts the solute on the observed side of the core, as its size alone would, and in GaN it picks the dislocation that gathers more Al, but not the one that gathers more Mg. Binding energies in other hosts, and the charge levels, are unchecked."], "members": [{"member": "H", "note": "Its charge is +1 at the core and +1 in the perfect crystal. Its record lists doubts.", "r²SCAN": 1.59, "HSE06": 1.59, "dielectric-dependent r²SCAN hybrid": 1.63}, {"member": "Li", "note": "Its charge is +1 at the core and +1 in the perfect crystal. Its record lists doubts.", "r²SCAN": 0.71, "HSE06": 0.7, "dielectric-dependent r²SCAN hybrid": 0.71}, {"member": "Be", "note": "Its charge is +2 at the core and +2 in the perfect crystal. Its record lists doubts.", "r²SCAN": 1.41, "HSE06": 1.43, "dielectric-dependent r²SCAN hybrid": 1.42}, {"member": "O", "r²SCAN": 1.44, "HSE06": 1.4, "dielectric-dependent r²SCAN hybrid": 1.47}, {"member": "F", "note": "Its charge is +1 at the core and −1 in the perfect crystal. Its record lists doubts.", "r²SCAN": 1.65, "HSE06": 1.75, "dielectric-dependent r²SCAN hybrid": 1.73}, {"member": "Ni", "r²SCAN": 0.59, "HSE06": 0.55, "dielectric-dependent r²SCAN hybrid": 0.58}, {"member": "Cu", "note": "Its charge is +1 at the core and +1 in the perfect crystal. Its record lists doubts.", "r²SCAN": 0.65, "HSE06": 0.66, "dielectric-dependent r²SCAN hybrid": 0.65}, {"member": "Zn", "note": "Its charge is +2 at the core and +2 in the perfect crystal. Its record lists doubts.", "r²SCAN": 1.35, "HSE06": 1.36, "dielectric-dependent r²SCAN hybrid": 1.37}], "agreement": {"margin": 0.03, "all methods": {"on_each_member's_sign": {"agree": 8, "disagree": 0}, "on_each_pair's_order": {"agree": 27, "disagree": 0, "too_close_to_tell": 1}}, "HSE06 against r²SCAN": {"on_each_member's_sign": {"agree": 8, "disagree": 0}, "on_each_pair's_order": {"agree": 27, "disagree": 0, "too_close_to_tell": 1}, "mean_difference": 0.00625, "mean_absolute_difference_as_percent_of_the_mean_size": 2.4, "mean_absolute_difference_in_changes_between_members_as_percent_of_their_mean_size": 9.4}, "dielectric-dependent r²SCAN hybrid against r²SCAN": {"on_each_member's_sign": {"agree": 8, "disagree": 0}, "on_each_pair's_order": {"agree": 27, "disagree": 0, "too_close_to_tell": 1}, "mean_difference": 0.0212, "mean_absolute_difference_as_percent_of_the_mean_size": 2.0, "mean_absolute_difference_in_changes_between_members_as_percent_of_their_mean_size": 6.5}}}]}